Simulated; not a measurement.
{"film": "CoSi", "face": "CoSi(100)", "precursor": "Co(CH2CHCH2)(CO)3", "co_reactants": ["Si2H6"], "about": "A calculated cycle of thermal atomic layer deposition (ALD), in growth on one face of the film itself, so it says nothing of nucleation on another material. Its values are calculated, and use a measurement only where they say so. The precursor and the process may never have been tried, and volatility wasn't calculated. * marks an adsorbed species, (g) a gas and (s) a solid. Formulas show which atoms are joined, and no multiple bonds.", "caveat": "In rev-vdW-DF2's tests of this slab with Cl, CO and an adatom, a finer k-mesh than the energies' moved an energy of adsorption by up to 0.008 eV (0.5%), a wider cell (where the site was the same) by 0.005 eV (0.3%), and more held layers by 0.01 eV (0.7%), where the percentages are of those energies' mean size. The clean slab has no moment in rev-vdW-DF2, but r²SCAN+rVV10 has a magnetic state that is 20 meV an atom lower, which isn't used.", "series": ["Thermal ALD on CoSi(100) with Si2H6, in which the metal's precursor changes", "Thermal ALD on CoSi(100) from Co(CH2CHCH2)(CO)3, in which the co-reactant changes", "Thermal ALD from Co(CH2CHCH2)(CO)3 and Si2H6, in which the film or its face changes"], "conditions": "Co(CH2CHCH2)(CO)3 at 10 Pa for 2 s, then Si2H6 at 100 Pa for 10 s, each followed by 5 s in vacuum.", "method": {"slab": "The slab was cut from the crystal at rev-vdW-DF2's lattice (a = 4.419 Å), and is 7.5 Å thick, with its lowest 50% of atoms held and Co and Si outermost. In rev-vdW-DF2 it had the lowest surface energy, by only 1 to 3%, of 29 endings of 6 low-index faces that aren't polar, each in its smallest cell, at chemical potentials midway between those of the film's equilibria with its two neighbouring solids.", "dft": "Plane-wave PAW DFT in our DFT code. Each adsorbed fragment and each step was calculated alone on a slab about 11 to 14 Å wide. Learned potentials proposed poses and paths, and rev-vdW-DF2 gave the structures and the adsorbates' harmonic vibrations. r²SCAN+rVV10, optB88-vdW and RPBE are single points on those. optB88-vdW is close kin to rev-vdW-DF2, so their agreement shows little. RPBE has no dispersion, and can leave a molecule unbound on those structures, which acts as a false barrier to its landing, so its kinetics means little for bulky precursors. r²SCAN+rVV10 would make this slab a magnet, so for states with a moment it ran without spin, and rev-vdW-DF2's change with spin was added. ", "network": "The steps were listed by rule: the loss of each ligand, the scissions of small fragments, chosen transfers of H and of ligands, and the ways to volatile products. A step outside that list may be faster. A metal complex or silane that any of our cycles doses is taken only in the pose in which it lands, even where a step makes it on the face. Some have a form that is lower by 0.2 to about 2 eV, so such a step can be far too slow. A larger ligand breaks down only by the one or two routes that a rough search with the learned potential PET-MAD found easiest, and takes H in one order. That choice matters: for one Ru precursor, adding other cycles' carbon fragments cut the growth 7 to 600 times, and the precursor's own deposition thousands of times.", "rates": "Harmonic transition-state theory, on the adsorbates' own modes less a saddle's lowest, with those under 50 cm⁻¹ raised to that, and ideal gases with their full entropy. There's no tunnelling, and equivalent paths count once. Diffusion and a molecule's landing in its adsorbed state are assumed to have no barrier. An atom joins or leaves a solid, with no barrier, as a bare adatom. On a flat face a lone one usually lies well above the solid, so the last ligand may leave more easily at a real step or island. A metal atom can also do so with one of the face's O, as at a kink, and in a further run with one halogen. Either can give etching, which may or may not be real. Where DFT's layers of a compound film's own elements, or of Al or Zn, gather into islands, atoms also pass straight between those and the solids, which can speed etching as well as growth, though a step's values are a lone adatom's. Other atoms first have to leave theirs.", "simulation": "Our own mean-field rate equations, with 15 sites a nm² and nothing fitted to measurements, ran from the clean face for up to 100 cycles. Residues can go on building up for thousands, so even a growth that isn't marked as still changing may later fall, or stop. By-products never return, one with a metal, Si or B but no C or H leaves no faster than its vapour pressure in that functional allows (where it isn't also a reactant, and the calculated solids and 100 Pa of O2 can make it up; RPBE's is often many powers of ten above the others', and can give false etching), and the face keeps its structure. In a cycle, residues stay on top and block the face, and a solid that their chemical potentials favour is only noted. The precursor was also run by itself, on the steps that all its cycles on this face share, and once more with its metal's carbides, nitrides, oxides and phosphides free to grow and one atomic layer of the film within reach. Any carbon of its own can also become graphite, with no barrier, in a third such run, and in no other. In those three its own O, and its N except on a nitride, are crowded as its other fragments are. No other solid has a surface of its own, so the model can miss the growth of an oxide that ends a real window. The cycles ended sooner only where they repeated exactly, or were very slow to integrate. Any others are marked as still changing if their deposit varied by over 5% plus 0.005 atoms a nm² in the last 30, unless they swing. A swing's mean can depend on the time steps. The metal and each calculated compound of the film's two elements can grow, with no barrier to nucleation or to mixing, though a bare metal atom reaches a compound only through its pure solid, and one atomic layer of the earlier film can react in each cycle, or in the whole of a reactant's run by itself. Many windows rest on that depth. Si or B that nothing takes up stays adsorbed, so its dose limits itself by assumption. Bare foreign adatoms that are under 1e-20 a site name no solid, unless the face also holds islands of them, or bare carbon chains.", "crowding": "A fragment's binding weakens as in DFT's layers of it, or of one with the same two or more atoms other than H, and steeply beyond the densest, which a small cell can make too sharp for a large ligand. Any other, and NH3, is raised by the layer's spreading pressure times its van der Waals footprint, and if it's volatile by at most its binding. Any attraction in DFT's layers is left out, unless single atoms gather into islands. A gas with a calculated vapour pressure counts as volatile above 1e-4 Pa, a sharp switch that can itself start or stop the growth. Only this cycle's own layers lend their curves, so another cycle on this face may crowd the same fragment differently. A molecule that may lie on top of the layer takes almost no room, so one that evaporates slowly can pile up past a layer. A metal complex's saddle is raised as its reactants are, and any other by the mean of its two sides. There are no hydrogen bonds between unlike species, so NH3 and H2O are hindered too much. In 5678 of our rev-vdW-DF2 calculations of a fragment or a saddle in a layer of another, made after this rule was chosen, the mean rise was 0.52 eV, and 0.80 eV by this rule, whose mean error was 0.50 eV (77% of the rises' mean size). 40% of those layers were of O, CO, Cl or F, and 75% on pure metals. A full layer can jam, since a step's products need their whole size in it, which can give a false lack of growth. Growth can be very sensitive to those sizes: making one residue 7% smaller cut one cycle's a hundredfold, and giving fragments that differ only in H their own sizes, in place of one, moved some onsets by over 200 K, in several functionals alike. The model also assumes that H crowds only H, that bare metal atoms crowd only each other, that a co-reactant's own O, N, halogen, Si, B, Al or Zn species crowd only each other (but for O beside a halide or oxide precursor), and that all the rest crowd each other. In DFT's layers those groups do crowd each other. The assumption stands in for a real layer's defects and for reactions on top of it, so the groups' amounts can add up to more than a real face holds. One further run has a single group. Where a layer was calculated in two cells, and its lone fragment binds more strongly in the wider one than in the narrower, that gain is left out, as is any smaller repulsion."}, "checks_against_measurements": ["This model missed our pass mark against published processes (70% of each outcome right, and temperatures within 50 K, better than guessing their median and 75% in order). So did an earlier version, whose cases guided its changes. It ran at its own doses, on flat faces, and is fitted to no case, but wasn't built blind to any. Growth counted, self-limited or not, at any temperature that the paper tried, unless one foreign solid stayed favoured. The figures are rev-vdW-DF2's. Its new cases are too few for a pass. Of 6 processes that grew the metal, it grew it in 3, but all of those are just old cases with one more dose. In 6 that grew an oxide or a nitride, it grew no metal, but nothing else either. For 7 precursors, its temperatures of decomposition were a mean 219 K from the published ones (42% of the absolute temperature; +162 K with its sign), or 120 K (23%; +40 K) if their carbon can become graphite, against 85 K for guessing their median. Many of the published ones are only upper bounds, and one is disputed. On the old cases, which are no test of the changes, it grew the metal in 19 of the 24 that did (RPBE in 4, and rev-vdW-DF2 in 2 if every adsorbate crowds every other), and wrongly in 3 of the 11 that didn't. It was off by 78 K (16%; +58 K) in 18 lowest reported temperatures of growth, against 47 K for guessing, and by 267 K (50%; +255 K) in 8 of decomposition, or 126 K (24%; +37 K) with graphite, against 86 K. Temperatures outside 50 to 650 °C count as those ends, and without graphite 9 of the 15 precursors didn't decompose below 650 °C. Most of the processes that grew the metal burn the ligands of Ru, Rh or Ir, and none confirms the model's growth from a chloride, or of a silicide or an aluminide.", "Against the tabulated enthalpies of 26 whole reactions of 12 precursors (halides, carbonyls and RuO₄), for each molecule of precursor, the mean absolute error was 1.57 eV (47% of the mean size) in rev-vdW-DF2, 1.59 (47%) in r²SCAN+rVV10, 1.94 (57%) in optB88-vdW and 1.76 (52%) in RPBE. Every one was too far uphill in every method, so the methods' spread doesn't show this error. VASP repeated three of them in all but RPBE, and was a further 0.05 to 0.36 eV uphill (2% to 13% of the error). In rev-vdW-DF2, 93 differences between them of over 0.3 eV (5.1 on average) were 15% off, and 95% had the right sign. So rev-vdW-DF2 missed our pass mark (0.5 eV and 15%). For 3 that burn two precursors' ligands, the mean absolute error was 5.53 eV (8.9% of the mean size) in rev-vdW-DF2, 4.46 (7.1%) in r²SCAN+rVV10, 5.67 (9.1%) in optB88-vdW and 4.88 (7.8%) in RPBE. So rev-vdW-DF2 missed our pass mark (the same).", "Against 15 barriers of small molecules on Ru, Rh, Ir and NiAl, derived from measurements (three are those of functionals that match molecular beams, one of them RPBE), the mean absolute error was 0.41 eV (46% of the mean size) in rev-vdW-DF2, 0.50 (55%) in r²SCAN+rVV10, 0.35 (39%) in optB88-vdW and 0.16 (18%) in RPBE. On average rev-vdW-DF2 put the 7 from the gas 0.56 eV (77%) too low, the 5 splittings on the surface 0.29 eV (31%) too low and the 3 recombinations 0.28 eV (22%) too high. In rev-vdW-DF2, 29 differences between them of over 0.2 eV (0.87 on average) were 58% off, and 86% had the right sign. So rev-vdW-DF2 missed our pass mark (0.2 eV and 25%, with differences under 50% off and 85% right in sign). RPBE met it. Trends between faces are barely tested. No measured case had a halogen, a precursor or a large ligand, or was on Mo or a silicide.", "Against 9 binding energies of H, O and small molecules on Ru, Rh and Ir, derived from measurements, the mean absolute error was 0.33 eV (29% of the mean size) in rev-vdW-DF2, 0.49 (43%) in r²SCAN+rVV10, 0.33 (29%) in optB88-vdW and 0.29 (25%) in RPBE. In rev-vdW-DF2, all of them were too strong. RPBE's error is mostly that of NH₃ and two alkanes, which it binds too weakly or not at all. In rev-vdW-DF2, 7 differences between them of over 0.2 eV (0.61 on average) were 25% off, and 100% had the right sign. So rev-vdW-DF2 missed our pass mark (0.2 eV and 25%, with differences under 50% off and 85% right in sign). Trends between faces are barely tested. No measured case had a halogen, a precursor or a large ligand, or was on Mo or a compound."], "this_network": {"fragments": 58, "steps": {"with a saddle": 85, "with no saddle on their lowest proposed path": 4}, "layers": 15}, "how_steps_are_given": "All are for the bare face, and count from reactants that lie apart, so crowding changes them. A rate is the constant times each reactant's coverage, and a landing's is for one site at its dose's pressure. The bonds and the prefactor are rev-vdW-DF2's, and the prefactor goes with the electronic barrier at 300 °C. The lists of fastest steps rank only scissions, chosen transfers and desorption, and not additions or most other reverse steps, which may be faster.", "cycle": {"simulation": "rev-vdW-DF2's at 175 °C", "outcome": "self-limited growth, off the film's composition, with solid C favoured", "its last cycle's balance for each Co atom, to two figures, without traces but with side reactions, which an endless supply of gas can make huge": "Co(CH2CHCH2)(CO)3(g) + Si2H6(g) → CoSi2(s) + 0.23 CH3CHCH2(g) + 0.35 C2H4(g) + 0.81 C2H2(g) + 3 CO(g) + 3.3 H2(g)", "route": "One closed route along that cycle's net flows, for one unit of CoSi2. Others run beside it, so its net reaction needn't be the balance.", "net": {"reaction": "Co(CH2CHCH2)(CO)3(g) + Si2H6(g) → CoSi2(s) + 1/2 C2H4(g) + C2H2(g) + 3 CO(g) + 7/2 H2(g)", "electronic energy, and free energy at 200, 300 and 400 °C with each gas at 1 bar, in eV": {"rev-vdW-DF2": [2.98, -1.11, -1.86, -2.61], "r²SCAN+rVV10": [3.26, -0.83, -1.59, -2.34], "optB88-vdW": [3.15, -0.94, -1.69, -2.44], "RPBE": [2.91, -1.18, -1.93, -2.68]}, "agreement": "The functionals agree on the sign at 300 °C, where they differ by up to 0.34 eV, or 19% of its mean size.", "by_other_methods": {"about": "Enthalpy at 298 K, partly from measurement. The gases and the solid's free atoms are in each method, in Gaussians, with rev-vdW-DF2's vibrations. The atoms condense by their elements' measured enthalpies of sublimation (CRC Handbook, 2000), and a compound forms from its elements in rev-vdW-DF2. It has no spin–orbit coupling, whose lowering of a heavy atom would put deposition further downhill. No rate or simulation uses it. Against the tabulated enthalpies of 12 reductions of gaseous halides and oxides by H₂, the mean absolute error was 0.46 eV (20% of the mean size) in ωB97M-V, 0.55 (23%) in ωB97M(2) and 0.35 (15%) in CCSD(T). So ωB97M-V missed our pass mark (0.5 eV and 15%). On the 26 reactions by which the slabs' methods were checked, the mean absolute error was 0.72 eV (21% of the mean size) in ωB97M-V, 0.85 (25%) in ωB97M(2) and 0.32 (9.4%) in CCSD(T). On the 3 that burn ligands, the mean absolute error was 1.68 eV (2.7% of the mean size) in ωB97M-V, 1.68 (2.7%) in ωB97M(2) and 0.32 (2.1%) in CCSD(T) (on the 1 that gave a value). No scored case had Rh or Ir. The double hybrid ωB97M(2) can break down on Ni and Co complexes: it gives 4.0 eV for Ni(CO)4 → Ni + 4 CO, over twice CCSD(T)'s 1.9. No scored case had Co.", "enthalpy_at_25_°C_eV": {"ωB97M-V": 0.23, "ωB97M(2)": 3.87}}}, "doses": [{"dose": "Co(CH2CHCH2)(CO)3", "sum": "Co(CH2CHCH2)(CO)3(g) → Co(CH2CHCH)* + 3 CO(g) + 1/2 H2(g)", "steps": [{"step": "Co(CH2CHCH2)(CO)3(g) → Co(CH2CHCH2)(CO)3*", "rev-vdW-DF2": [-2.01, 0.0, 3.8, 3.7, 3.7], "r²SCAN+rVV10": [-2.34, 0.0, 3.8, 3.7, 3.7], "optB88-vdW": [-1.94, 0.0, 3.8, 3.7, 3.7], "RPBE": [-0.17, 0.0, -1.5, -1.6, -1.7]}, {"step": "Co(CH2CHCH2)(CO)3* → Co(CH2CHCH2)(CO)2* + CO*", "rev-vdW-DF2": [-1.94, 0.36, 9.9, 10.6, 11.1], "r²SCAN+rVV10": [-1.96, 0.41, 9.3, 10.1, 10.7], "optB88-vdW": [-1.92, 0.27, 10.8, 11.4, 11.7], "RPBE": [-2.08, 0.05, 13.0, 13.1, 13.1], "bonds_at_the_saddle": "Co–C 3.15 Å", "log10_prefactor": 13.7}, {"step": "Co(CH2CHCH2)(CO)2* → Co(CH2CHCH2)(CO)* + CO*", "rev-vdW-DF2": [-0.62, 0.22, 10.4, 10.9, 11.2], "r²SCAN+rVV10": [-0.71, 0.22, 10.4, 10.9, 11.2], "optB88-vdW": [-0.57, 0.22, 10.5, 10.9, 11.2], "RPBE": [-0.75, 0.13, 11.5, 11.7, 11.9], "bonds_at_the_saddle": "Co–C 2.35 Å", "log10_prefactor": 12.9}, {"step": "Co(CH2CHCH2)(CO)* → Co(CH2CHCH2)* + CO*", "rev-vdW-DF2": [-0.12, 0.35, 9.4, 10.2, 10.7], "r²SCAN+rVV10": [-0.2, 0.32, 9.8, 10.5, 11.0], "optB88-vdW": [-0.16, 0.28, 10.1, 10.8, 11.2], "RPBE": [-0.27, 0.23, 10.7, 11.2, 11.6], "bonds_at_the_saddle": "Co–C 2.37 Å", "log10_prefactor": 13.3}, {"step": "Co(CH2CHCH2)* → Co(CH2CHCH)* + H*", "rev-vdW-DF2": [0.5, 0.69, 6.3, 7.4, 8.2], "r²SCAN+rVV10": [0.53, 0.72, 6.0, 7.2, 8.0], "optB88-vdW": [0.52, 0.75, 5.7, 6.9, 7.8], "RPBE": [0.56, 0.73, 5.9, 7.1, 7.9], "bonds_at_the_saddle": "C–H 1.78 Å", "log10_prefactor": 13.5}, {"step": "CO* → CO(g)", "times": "3", "rev-vdW-DF2": [2.08, 2.08, -5.6, -1.9, 0.6], "r²SCAN+rVV10": [2.26, 2.26, -7.5, -3.5, -0.7], "optB88-vdW": [2.04, 2.04, -5.2, -1.6, 0.9], "RPBE": [1.72, 1.72, -1.7, 1.3, 3.4], "log10_prefactor": 16.4}, {"step": "2 H* → H2*", "times": "1/2", "rev-vdW-DF2": [-0.21, 0.22, 11.6, 12.0, 12.3], "r²SCAN+rVV10": [-0.26, 0.16, 12.2, 12.5, 12.7], "optB88-vdW": [-0.2, 0.26, 11.1, 11.6, 11.9], "RPBE": [-0.21, 0.26, 11.1, 11.6, 11.9], "bonds_at_the_saddle": "H–H 1.97 Å", "log10_prefactor": 13.9}, {"step": "H2* → H2(g)", "times": "1/2", "rev-vdW-DF2": [0.66, 0.66, 8.5, 9.6, 10.3], "r²SCAN+rVV10": [0.83, 0.83, 6.6, 8.0, 9.0], "optB88-vdW": [0.59, 0.59, 9.2, 10.2, 10.8], "RPBE": [0.44, 0.44, 10.8, 11.5, 11.9], "log10_prefactor": 15.3}]}, {"dose": "Si2H6", "sum": "Co(CH2CHCH)* + Si2H6(g) → CoSi2(s) + 1/2 C2H4(g) + C2H2(g) + 3 H2(g)", "steps": [{"step": "Co(CH2CHCH)* → Co* + CH2CHCH*", "rev-vdW-DF2": [0.58, 1.41, -1.7, 0.8, 2.5], "r²SCAN+rVV10": [0.68, 1.61, -3.9, -1.0, 1.0], "optB88-vdW": [0.57, 1.4, -1.7, 0.8, 2.6], "RPBE": [0.54, 1.4, -1.7, 0.8, 2.6], "bonds_at_the_saddle": "Co–C 2.48 Å", "log10_prefactor": 13.1}, {"step": "Si2H6(g) → Si2H6*", "rev-vdW-DF2": [-2.26, 0.0, 5.0, 5.0, 4.9], "r²SCAN+rVV10": [-2.67, 0.0, 5.0, 5.0, 4.9], "optB88-vdW": [-2.06, 0.0, 5.0, 5.0, 4.9], "RPBE": [-1.33, 0.0, 5.0, 5.0, 4.9]}, {"step": "CH2CHCH* → CH2CHC* + H*", "rev-vdW-DF2": [0.43, 0.91, 4.9, 6.4, 7.4], "r²SCAN+rVV10": [0.45, 0.98, 4.2, 5.8, 6.9], "optB88-vdW": [0.46, 0.96, 4.4, 5.9, 7.1], "RPBE": [0.59, 1.1, 2.9, 4.7, 6.0], "bonds_at_the_saddle": "C–H 1.56 Å", "log10_prefactor": 14.4}, {"step": "CH2CHC* → CHC* + CH2*", "rev-vdW-DF2": [0.9, 1.49, -2.0, 0.6, 2.5], "r²SCAN+rVV10": [0.89, 1.48, -1.9, 0.7, 2.5], "optB88-vdW": [0.83, 1.53, -2.4, 0.3, 2.2], "RPBE": [0.67, 1.53, -2.4, 0.3, 2.2], "bonds_at_the_saddle": "C–C 2.14 Å", "log10_prefactor": 13.7}, {"step": "Si2H6* → SiH3SiH2* + H*, with no saddle by assumption", "note": "Many starts of Si2H6* fell apart as they relaxed on the learned potential PET-MAD, so the simulation lets it split and rejoin with no saddle, beside any path that has one. DFT didn't test that.", "reaction_energy_eV": {"rev-vdW-DF2": -0.5, "r²SCAN+rVV10": -0.54, "optB88-vdW": -0.39, "RPBE": -0.41}}, {"step": "SiH3SiH2* → SiH2* + SiH3*", "rev-vdW-DF2": [0.28, 0.36, 8.9, 9.6, 10.1], "r²SCAN+rVV10": [0.17, 0.31, 9.4, 10.0, 10.4], "optB88-vdW": [0.35, 0.35, 9.0, 9.6, 10.1], "RPBE": [0.38, 0.39, 8.6, 9.3, 9.8], "bonds_at_the_saddle": "Si–Si 3.16 Å", "log10_prefactor": 12.7}, {"step": "SiH3* → SiH2* + H*", "rev-vdW-DF2": [0.04, 0.2, 11.6, 11.9, 12.1], "r²SCAN+rVV10": [-0.02, 0.16, 12.1, 12.3, 12.5], "optB88-vdW": [0.09, 0.25, 11.1, 11.5, 11.8], "RPBE": [0.06, 0.18, 11.8, 12.1, 12.3], "bonds_at_the_saddle": "Si–H 2.28 Å", "log10_prefactor": 13.7}, {"step": "SiH2* → SiH* + H*", "times": "2", "rev-vdW-DF2": [0.24, 0.24, 11.4, 11.8, 12.0], "r²SCAN+rVV10": [0.4, 0.4, 9.8, 10.5, 11.0], "optB88-vdW": [0.25, 0.25, 11.4, 11.8, 12.0], "RPBE": [0.24, 0.24, 11.3, 11.7, 11.9], "bonds_at_the_saddle": "Si–H 2.51 Å", "log10_prefactor": 13.9}, {"step": "2 CH2* → C2H4*", "times": "1/2", "rev-vdW-DF2": [-0.65, 0.44, 8.0, 8.8, 9.4], "r²SCAN+rVV10": [-0.63, 0.47, 7.7, 8.6, 9.2], "optB88-vdW": [-0.61, 0.5, 7.3, 8.3, 9.0], "RPBE": [-0.7, 0.47, 7.6, 8.5, 9.2], "bonds_at_the_saddle": "C–C 2.05 Å", "log10_prefactor": 12.7}, {"step": "C2H4* → C2H4(g)", "times": "1/2", "rev-vdW-DF2": [1.32, 1.32, 2.9, 5.2, 6.8], "r²SCAN+rVV10": [1.47, 1.47, 1.4, 3.9, 5.7], "optB88-vdW": [1.27, 1.27, 3.5, 5.7, 7.2], "RPBE": [0.69, 0.69, 9.6, 10.8, 11.5], "log10_prefactor": 16.8}, {"step": "SiH* → Si* + H*", "times": "2", "rev-vdW-DF2": [-0.04, 0.01, 12.9, 12.9, 13.0], "r²SCAN+rVV10": [-0.05, 0.0, 13.0, 13.1, 13.1], "optB88-vdW": [-0.04, 0.03, 12.7, 12.8, 12.8], "RPBE": [-0.05, 0.02, 12.9, 12.9, 13.0], "bonds_at_the_saddle": "Si–H 2.17 Å", "log10_prefactor": 13.1}, {"step": "CHC* + H* → C2H2*", "rev-vdW-DF2": [-0.6, 0.18, 10.6, 10.9, 11.1], "r²SCAN+rVV10": [-0.57, 0.17, 10.8, 11.1, 11.3], "optB88-vdW": [-0.53, 0.3, 9.3, 9.9, 10.3], "RPBE": [-0.45, 0.52, 7.1, 8.0, 8.7], "bonds_at_the_saddle": "C–H 1.78 Å", "log10_prefactor": 12.5}, {"step": "C2H2* → C2H2(g)", "rev-vdW-DF2": [2.07, 2.07, -4.1, -0.4, 2.2], "r²SCAN+rVV10": [2.26, 2.26, -6.2, -2.1, 0.7], "optB88-vdW": [1.93, 1.93, -2.7, 0.8, 3.2], "RPBE": [1.34, 1.34, 3.7, 6.0, 7.7], "log10_prefactor": 17.8}, {"step": "2 H* → H2*", "times": "3", "values": "as above"}, {"step": "H2* → H2(g)", "times": "3", "values": "as above"}, {"step": "Co* → Co(s)", "note": "r²SCAN+rVV10's energy is left out, since the adatom's borrowed change with spin wouldn't cancel against the solid's own. That functional's simulation still uses it.", "reaction_energy_eV": {"rev-vdW-DF2": -1.12, "optB88-vdW": -1.08, "RPBE": -0.96}}, {"step": "1/2 Co(s) + Si* → 1/2 CoSi2(s)", "times": "2", "reaction_energy_eV": {"rev-vdW-DF2": -0.59, "r²SCAN+rVV10": -0.55, "optB88-vdW": -0.58, "RPBE": -0.57}}]}]}, "competing_reactions": {"fastest_steps_of_each_reactant_and_ligand": {"Co(CH2CHCH2)(CO)3*": [{"step": "Co(CH2CHCH2)(CO)3* → Co(CH2CHCH2)(CO)2* + CO*", "values": "as above"}, {"step": "Co(CH2CHCH2)(CO)3* → Co(CH2CHCH)(CO)3* + H*", "rev-vdW-DF2": [-0.29, 0.55, 9.0, 9.9, 10.5], "r²SCAN+rVV10": [-0.31, 0.59, 8.7, 9.6, 10.3], "optB88-vdW": [-0.21, 0.54, 9.1, 10.0, 10.6], "RPBE": [-0.19, 0.28, 11.9, 12.3, 12.5], "bonds_at_the_saddle": "C–H 1.54 Å", "log10_prefactor": 14.8}, {"step": "Co(CH2CHCH2)(CO)3* + H* → Co(CO)3* + CH3CHCH2*", "note": "Its top is the highest of several saddles.", "rev-vdW-DF2": [-1.77, 0.81, 5.2, 6.8, 7.9], "r²SCAN+rVV10": [-1.74, 0.96, 3.7, 5.5, 6.8], "optB88-vdW": [-1.8, 0.76, 5.7, 7.2, 8.2], "RPBE": [-2.16, 0.65, 7.0, 8.2, 9.1], "bonds_at_the_saddle": "Co–C 2.06 Å, C–H 1.73 Å", "log10_prefactor": 13.9}, {"step": "Co(CH2CHCH2)(CO)3* → Co(CH2CHCH2)(CO)3(g)", "rev-vdW-DF2": [2.01, 2.01, -1.3, 2.3, 4.8], "r²SCAN+rVV10": [2.34, 2.34, -4.9, -0.6, 2.3], "optB88-vdW": [1.94, 1.94, -0.7, 2.9, 5.3], "RPBE": [0.17, 0.17, 13.0, 13.1, 13.1], "log10_prefactor": 20.0}], "Si2H6*": [{"step": "Si2H6* → SiH3SiH2* + H*, with no saddle by assumption", "values": "as above"}, {"step": "Si2H6* → SiH3SiH2* + H*", "rev-vdW-DF2": [-0.5, 0.2, 11.2, 11.6, 11.8], "r²SCAN+rVV10": [-0.54, 0.21, 11.2, 11.5, 11.8], "optB88-vdW": [-0.39, 0.23, 11.0, 11.3, 11.6], "RPBE": [-0.41, 0.24, 10.9, 11.3, 11.5], "bonds_at_the_saddle": "Si–H 2.62 Å", "log10_prefactor": 13.4}, {"step": "Si2H6* → 2 SiH3*", "rev-vdW-DF2": [-0.26, 0.52, 6.7, 7.7, 8.4], "r²SCAN+rVV10": [-0.35, 0.61, 5.8, 6.9, 7.7], "optB88-vdW": [-0.13, 0.49, 7.0, 7.9, 8.5], "RPBE": [-0.09, 0.61, 5.7, 6.9, 7.6], "bonds_at_the_saddle": "Si–Si 3.40 Å", "log10_prefactor": 12.2}, {"step": "Si2H6* → Si2H6(g)", "rev-vdW-DF2": [2.26, 2.26, -6.6, -2.5, 0.3], "r²SCAN+rVV10": [2.67, 2.67, -11.0, -6.1, -2.7], "optB88-vdW": [2.06, 2.06, -4.4, -0.7, 1.9], "RPBE": [1.33, 1.33, 3.3, 5.6, 7.3], "log10_prefactor": 17.4}], "CH2CHCH2*": [{"step": "CH2CHCH2* → CH2CHCH* + H*", "rev-vdW-DF2": [0.49, 1.27, 2.0, 4.1, 5.6], "r²SCAN+rVV10": [0.47, 1.38, 0.8, 3.2, 4.8], "optB88-vdW": [0.54, 1.29, 1.8, 4.0, 5.5], "RPBE": [0.59, 1.33, 1.4, 3.6, 5.2], "bonds_at_the_saddle": "C–H 1.84 Å", "log10_prefactor": 15.3}, {"step": "CH2CHCH2* → CH2CH* + CH2*", "rev-vdW-DF2": [0.4, 1.16, 1.6, 3.6, 5.0], "r²SCAN+rVV10": [0.39, 1.17, 1.4, 3.5, 4.9], "optB88-vdW": [0.4, 1.19, 1.2, 3.3, 4.8], "RPBE": [0.43, 1.2, 1.1, 3.2, 4.7], "bonds_at_the_saddle": "C–C 2.31 Å", "log10_prefactor": 13.8}], "CO*": [{"step": "CO* → CO(g)", "values": "as above"}, {"step": "CO* → C* + O*", "rev-vdW-DF2": [1.45, 2.74, -16.5, -11.6, -8.1], "r²SCAN+rVV10": [1.52, 2.84, -17.6, -12.5, -8.9], "optB88-vdW": [1.36, 2.79, -17.1, -12.0, -8.5], "RPBE": [2.04, 3.03, -19.7, -14.2, -10.3], "bonds_at_the_saddle": "C–O 1.86 Å", "log10_prefactor": 12.5}]}, "the_precursor_alone": {"gases_given_off_less_taken_up_per_nm2": {"CO(g)": 29, "H2(g)": 16, "Co(CH2CHCH2)(CO)3(g)": -9.6, "C2H2(g)": 7.1, "C2H4(g)": 0.24, "CH3CHCH2(g)": 0.13}, "left_on_each_nm2": {"C2*": 6.8}, "one_of_its_routes": "Co(CH2CHCH2)(CO)3(g) → Co(s) + 3/2 C2H2(g) + 3 CO(g) + H2(g)", "steps": [{"step": "Co(CH2CHCH2)(CO)3(g) → Co(CH2CHCH2)(CO)3*", "values": "as above"}, {"step": "Co(CH2CHCH2)(CO)3* → Co(CH2CHCH2)(CO)2* + CO*", "values": "as above"}, {"step": "Co(CH2CHCH2)(CO)2* → Co(CH2CHCH2)(CO)* + CO*", "values": "as above"}, {"step": "Co(CH2CHCH2)(CO)* → Co(CH2CHCH2)* + CO*", "values": "as above"}, {"step": "Co(CH2CHCH2)* → Co(CH2CHCH)* + H*", "values": "as above"}, {"step": "Co(CH2CHCH)* → Co* + CH2CHCH*", "values": "as above"}, {"step": "CH2CHCH* → CH2CHC* + H*", "values": "as above"}, {"step": "CH2CHC* → CHC* + CH2*", "values": "as above"}, {"step": "CO* → CO(g)", "times": "3", "values": "as above"}, {"step": "CH2* → CH* + H*", "rev-vdW-DF2": [0.2, 0.61, 7.7, 8.6, 9.3], "r²SCAN+rVV10": [0.07, 0.6, 7.8, 8.7, 9.4], "optB88-vdW": [0.24, 0.69, 6.8, 7.9, 8.7], "RPBE": [0.38, 0.79, 5.8, 7.1, 8.0], "bonds_at_the_saddle": "C–H 1.73 Å", "log10_prefactor": 14.0}, {"step": "CHC* + H* → C2H2*", "values": "as above"}, {"step": "2 CH* → C2H2*", "times": "1/2", "rev-vdW-DF2": [-0.08, 1.26, 0.0, 2.3, 3.9], "r²SCAN+rVV10": [0.16, 1.41, -1.7, 0.9, 2.7], "optB88-vdW": [-0.03, 1.32, -0.7, 1.7, 3.4], "RPBE": [-0.23, 1.24, 0.2, 2.4, 4.0], "bonds_at_the_saddle": "C–C 2.10 Å", "log10_prefactor": 13.3}, {"step": "C2H2* → C2H2(g)", "times": "3/2", "values": "as above"}, {"step": "2 H* → H2*", "values": "as above"}, {"step": "H2* → H2(g)", "values": "as above"}, {"step": "Co* → Co(s)", "values": "as above"}]}, "by_thermodynamics": {"about": "Each reactant's most favourable overall reaction by itself or with the film, whatever its rate, among the calculated solids and this network's gases, by rev-vdW-DF2's free energy at 300 °C.", "Co(CH2CHCH2)(CO)3": {"reaction": "4 CoSi(s) + Co(CH2CHCH2)(CO)3(g) → 5/2 Co2Si(s) + 3/2 SiO2(s) + 19/4 C(s) + 5/4 CH4(g)", "electronic energy, and free energy at 200, 300 and 400 °C with each gas at 1 bar, in eV": {"rev-vdW-DF2": [-8.73, -8.06, -7.93, -7.79], "r²SCAN+rVV10": [-9.76, -9.09, -8.96, -8.82], "optB88-vdW": [-9.29, -8.63, -8.49, -8.35], "RPBE": [-6.76, -6.1, -5.97, -5.83]}, "agreement": "The functionals agree on the sign at 300 °C, where they differ by up to 2.99 eV, or 38% of its mean size."}, "Si2H6": {"reaction": "2 CoSi(s) + Si2H6(g) → 2 CoSi2(s) + 3 H2(g)", "electronic energy, and free energy at 200, 300 and 400 °C with each gas at 1 bar, in eV": {"rev-vdW-DF2": [-0.91, -1.91, -2.09, -2.28], "r²SCAN+rVV10": [-0.98, -1.97, -2.16, -2.35], "optB88-vdW": [-0.77, -1.77, -1.95, -2.14], "RPBE": [-0.42, -1.42, -1.6, -1.79]}, "agreement": "The functionals agree on the sign at 300 °C, where they differ by up to 0.56 eV, or 29% of its mean size."}}, "decomposition_in_the_gas": {"method": "Single points in Gaussian bases in our DFT code, on PBE0-D3(BJ) structures, for the single steps that a search with the learned potential OrbMol-v2 found likeliest. Saddles have transition-state theory's rates, and bonds that break without one a ceiling, from rejoining at every collision. The rates are for 10 Pa of the vapour in 100 Pa of N2, and are forward ones alone, so less is lost where the products rejoin. Surfaces, chains and routes of several steps aren't counted, and can be far faster. Against 5 measured rates of silanes' and aluminium alkyls' eliminations at high pressure, the rates were off by a mean factor of 18.1 in ωB97M-V, 19.8 in PBE0-D3(BJ) and 86.0 in r²SCAN-D4. As free-energy barriers, in ωB97M-V, 8 differences between them of over 0.2 eV (0.68 on average) were 29% off, and 100% had the right sign. So ωB97M-V missed our pass mark (tenfold, with differences under 50% off and 85% right in sign). No transition metal's rate was checked, nor the slowing at low pressure. These rates aren't in the simulation.", "Co(CH2CHCH2)(CO)3": {"fastest_at_400_°C": "Co(CH2CHCH2)(CO)3 → Co(CH2CHCH2)(CO)2 + CO", "log10 of a ceiling on the calculated channels' forward rate per second at 200, 300 and 400 °C": {"ωB97M-V": [5.6, 6.3, 6.6], "PBE0-D3(BJ)": [4.8, 5.8, 6.3], "r²SCAN-D4": [3.1, 4.9, 5.8], "ωB97M(2)": [0.8, 3.6, 5.1], "CCSD(T)": [4.6, 5.7, 6.3]}}, "Si2H6": {"fastest_at_400_°C": "Si2H6 → SiH4 + SiH2", "doubts": ["Some of these results are doubtful; see the notes after them."], "log10 of the calculated channels' forward rate per second at 200, 300 and 400 °C": {"ωB97M-V": [-7.6, -3.8, -1.2], "PBE0-D3(BJ)": [-9.8, -5.4, -2.5], "r²SCAN-D4": [-9.9, -5.5, -2.6], "ωB97M(2)": [-8.0, -4.1, -1.5], "CCSD(T)": [-8.0, -4.1, -1.5]}, "notes_on_the_results": {"doubts": ["This molecule is one of the check's. At 327 °C and high pressure, ωB97M-V's rate for single molecules is 25 times too fast."]}}}}, "simulated_growth": {"about": "Simulated every 25 °C. Growth is the metal's atoms a nm² in the last cycle, and counts from 0.15. It's unlimited, as in chemical vapour deposition, if it's over 30 or if a dose of the precursor by itself still deposits over a quarter as much after 200 to 1,900 s of it, on the shared steps, which lack any traps or routes that this cycle's add. That deposit may then still be changing, by tenfold or more. What one reactant deposits otherwise is named at about that share, and etching is a net loss of the metal. Such rates assume an endless supply of gas. Self-limited growth needn't be saturated, since the cycle may clear the residues that stop a reactant by itself. A window is where growth is self-limited, the metal's share of the deposit is within 9 at.% of the film's, the precursor doesn't go on depositing with its residues, and no foreign solid is named. One is named only if it's favoured at the end of every dose (in unlimited growth, of the precursor's), among the elements and the incomplete set of compounds, nearly all binary, that were calculated. The face also has to hold over one atom a nm² of each of its foreign elements, even if only in whole ligands, so a solid may be favoured within a window too. Of several, the one that gains most for each of its atoms is named, though another may be more stable. All four functionals put every checked deposition from a halide, a carbonyl or RuO4 too far uphill, by about half of its enthalpy's mean size, so a lack of growth, or etching, may be false even where they agree.", "doubt": "Any metal from the precursor by itself grows at this compound face's rates, though it would soon cover the face, so such growth may be false. The precursor's carbon has no sink in the model's main runs, so any that stays shuts the face, and limits the growth by assumption. A lack of deposition by the precursor alone, or a window's upper end, is therefore no sign that it's stable. In the other limit, if its carbon can also become graphite with no barrier, which may be too easy, the precursor alone first goes on depositing at 200 °C in rev-vdW-DF2. Only bare C atoms and chains become graphite, so any other fragments can jam the face, and delay that by over 100 K. Growth counts as self-limited at 375 to 525 °C in RPBE, though it's unlimited at a lower temperature. Only thresholds tell the two apart, so it may still rise in step with the dose. ", "rev-vdW-DF2": {"outcomes": {"50 °C": "no growth of CoSi, with solid SiC favoured", "75 to 150 °C": "no growth of CoSi, with solid C favoured", "175 °C": "self-limited growth, off the film's composition, with solid C favoured", "200 to 225 °C": "no growth of CoSi, with solid SiC favoured", "250 to 425 °C": "unlimited growth, off the film's composition, with solid C favoured", "450 to 650 °C": "unlimited growth, off the film's composition, with solid C favoured; a dose converts or removes nearly all of the main solid within reach, so the amounts may depend on that assumed depth; the precursor by itself deposits more if its residues can form Co3C (which is unstable to its elements at 300 °C, and so stands for an impure film)"}, "°C": [100, 150, 200, 250, 300, 350], "Co in a cycle": [0.028, 0.046, 0.26, 2.8, 4.1, 5.2], "Si in a cycle": [0.056, 0.091, 0.53, 5.5, 8.2, 10], "Co from the precursor alone, with no sink for its carbon": [0.006, 0.012, 0.075, 1.3, 2.5, 3.5], "Co from the precursor alone, if its residues can form solids, and its carbon graphite, with no barrier": [0.006, 0.014, 0.8, 12, 79, 520, 2600], "still_changing_in_the_last_cycle": "100 to 125 °C", "earlier_cycles_that_did_grow_where_the_last_doesn't,_if_ten_or_more": {"100 °C": 12, "125 °C": 51, "150 °C": 11, "200 °C": 30}, "C left in broken ligands by its first dose": [0.48, 4.7, 12, 12, 13, 14, 14], "at_150_°C_where_the_cycles_give_no_growth": {"left_on_each_nm2": {"CH2CHC*": 2.2, "Co(CH2CHCH)*": 1.6, "C2*": 0.23}, "most_limiting_step": "None was confirmed. Making CH2CHC* → CHC* + CH2* ten times faster both ways raises the growth a few cycles later from 0.046 to 0.79, the most of 22 tried that pile up no residue, but that gain fades. Over the last 20 of 200 more cycles the mean growth is 0.1 with that haste, and 0.048 without. No other step was followed so long."}}, "r²SCAN+rVV10": {"°C": [100, 150, 200, 250, 300, 350], "Co in a cycle": [0.21, 0.022], "Si in a cycle": [0.42, 0.044], "Co from the precursor alone, with no sink for its carbon": [0.0065, 0, 0, 0.024, 0.19], "Co from the precursor alone, if its residues can form solids, and its carbon graphite, with no barrier": [0.0065, 0], "still_changing_in_the_last_cycle": "125 to 150 °C", "earlier_cycles_that_did_grow_where_the_last_doesn't,_if_ten_or_more": {"175 °C": 28}, "C left in broken ligands by its first dose": [0.53, 2.6, 13, 13, 13, 14], "at_100_°C_where_the_cycles_give_no_growth": {"most_limiting_step": "Co(CO)* → Co* + CO*, in the dose and purge of Si2H6. Its barrier on the bare face is 0.37 eV. Made ten times faster both ways, it raises the growth a few cycles later from 0.057 to 0.17, the most of 11 tried that pile up no residue. Over the last 20 of 200 more cycles the mean growth is 0.078 with that haste, and 0.045 without. It makes a bare adatom, which real growth may not need."}}, "optB88-vdW": {"outcomes": {"50 to 150 °C": "no growth of CoSi, with solid C favoured", "175 °C": "self-limited growth, off the film's composition, with solid C favoured", "200 to 550 °C": "unlimited growth, off the film's composition, with solid C favoured", "575 to 650 °C": "unlimited growth, off the film's composition, with solid C favoured; the precursor by itself deposits more if its residues can form Co3C (which is unstable to its elements at 300 °C, and so stands for an impure film)"}, "°C": [100, 150, 200, 250, 300, 350], "Co in a cycle": [0.022, 0.04, 0.85, 2.7, 27, 180, 740], "Si in a cycle": [0.044, 0.079, 5.5, 53, 360, 1500], "Co from the precursor alone, with no sink for its carbon": [0.0053, 0.26, 3.1, 27, 180, 740], "Co from the precursor alone, if its residues can form solids, and its carbon graphite, with no barrier": [0.0053, 0.03, 0.32, 5.9, 38, 290, 1700], "still_changing_in_the_last_cycle": "100 to 150 °C", "earlier_cycles_that_did_grow_where_the_last_doesn't,_if_ten_or_more": {"125 °C": 12, "150 °C": 14}, "C left in broken ligands by its first dose": [0.71, 8.1, 11, 10, 10, 10, 10], "at_150_°C_where_the_cycles_give_no_growth": {"left_on_each_nm2": {"Si*": 14, "CH2CHC*": 3.6, "Co(CH2CHCH)*": 0.54}, "most_limiting_step": "Co(CH2CHCH2)* → Co* + CH2CHCH2*, in the dose and purge of Si2H6. Its barrier on the bare face is 1.12 eV. Made ten times faster both ways, it raises the growth a few cycles later from 0.038 to 0.15, the most of 23 tried that pile up no residue. Over the last 20 of 200 more cycles the mean growth is 0.056 with that haste, and 0.034 without. It makes a bare adatom, which real growth may not need."}}, "RPBE": {"outcomes": {"50 to 200 °C": "no growth of CoSi, with solid C favoured", "225 to 275 °C": "unlimited growth, off the film's composition, with solid C favoured", "300 to 325 °C": "unlimited growth, off the film's composition", "350 °C": "unlimited growth, off the film's composition; the precursor by itself deposits more if its residues can form Co3C (which is unstable to its elements at 300 °C, and so stands for an impure film)", "375 to 475 °C": "self-limited growth, off the film's composition", "500 to 525 °C": "self-limited growth, off the film's composition, with solid C favoured", "550 to 650 °C": "no growth of CoSi, with solid C favoured"}, "°C": [100, 150, 200, 250, 300, 350], "Co in a cycle": [0.006, 0.011, 0.074, 0.3, 0.29], "Si in a cycle": [0.012, 0.022, 0.15, 0.6, 0.57, 0.51], "Co from the precursor alone, with no sink for its carbon": [0.0075, 0.012, 0.018, 0.13, 0.23, 0.041], "the same if its residues can form solids": [0.0075, 0.012, 0.018, 0.13, 0.23, 0.18, 0.073], "Co from the precursor alone, if its residues can form solids, and its carbon graphite, with no barrier": [0.0076, 0.01, 0.021, 0.29, 0.34, 0.33, 0.3], "C left in broken ligands by its first dose": [0.94, 1.0, 0.86, 0.8, 0.56, 0.51, 0.53], "at_200_°C_where_the_cycles_give_no_growth": {"left_on_each_nm2": {"Si*": 14, "CH2CHC*": 0.6, "CO*": 0.29}, "most_limiting_step": "CH2CHC* → CHC* + CH2*, in the dose and purge of Si2H6. Its barrier on the bare face is 1.53 eV. Made ten times faster both ways, it raises the growth a few cycles later from 0.074 to 0.18, the most of 30 tried that pile up no residue. Over the last 20 of 200 more cycles the mean growth is 0.18 with that haste, and 0.074 without."}}, "rev-vdW-DF2, if every adsorbate crowds every other": {"50 to 575 °C": "no growth of CoSi", "600 to 650 °C": "no growth of CoSi; the precursor by itself deposits more if its residues can form Co3C (which is unstable to its elements at 300 °C, and so stands for an impure film)"}}, "one_simulated_cycle": {"about": "Cycle 100 of rev-vdW-DF2's simulation at 175 °C, on each nm². Only the largest amounts are given.", "doses": [{"dose": "Co(CH2CHCH2)(CO)3", "gases_given_off_less_taken_up": {"CO(g)": 0.65, "Co(CH2CHCH2)(CO)3(g)": -0.22, "H2(g)": 0.08, "C2H2(g)": 0.08, "C2H4(g)": 0.03, "CH3CHCH2(g)": 0.028}, "left_after_its_purge": {"Si*": 15, "CH2CHC*": 1.8, "C2*": 1.7, "Co(CH2CHCH)*": 1.1}, "change_in_solids": {"CoSi2(s)": 0.11}}, {"dose": "Si2H6", "gases_given_off_less_taken_up": {"H2(g)": 0.64, "Si2H6(g)": -0.22, "C2H2(g)": 0.096, "C2H4(g)": 0.046, "CH3CHCH2(g)": 0.023}, "left_after_its_purge": {"Si*": 15, "CH2CHC*": 1.8, "C2*": 1.7, "Co(CH2CHCH)*": 1.0}, "change_in_solids": {"CoSi2(s)": 0.11}}]}, "simulated_window_up_to_400_°C": {"rev-vdW-DF2": "none", "r²SCAN+rVV10": "none", "optB88-vdW": "none", "RPBE": "none", "agreement": "No functional has one.", "rev-vdW-DF2, if every adsorbate crowds every other": "none", "self-limited growth, without the window's other conditions": {"rev-vdW-DF2": "175 °C", "r²SCAN+rVV10": "125 to 150 °C", "optB88-vdW": "175 °C", "RPBE": "375 to 400 °C"}}}